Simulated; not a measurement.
{"formula": "CeMoO4Cl", "space_group": "Pc", "property": "orbital make-up of the electronic states", "method": {"name": "r²SCAN+U (U = 1 eV on Ce and 2.7 eV on Mo), with Löwdin's projections of the states", "program": "dft", "known_error": "We haven't tested it with a U on an f shell, and without a U another choice of orbitals often changes a share by 10 to 60% of itself, and typically moves a centre by 0.1 eV, or by 0.3 for an early metal's d and 0.7 for a metal's p."}, "notes": ["The DFT code projects the states on free atoms' orbitals, made orthogonal by Löwdin's method, and our own script averages over energy, so counts and shares are approximate.", "A shell's centre is the mean energy of the middle 80% of its filled states, over all its element's atoms, and its marks are the means around their 10% and 90% points. Its count includes its share of the bonds, so a formally empty shell has one too.", "What a shell has below the lowest energy that is counted, as in the 2s bands of N, O and F, is left out, so its count can be short.", "Energies are from the valence-band top, and states are counted down to −12 eV. A shell may have gaps between its marks, so its centre is a mean and needn't be a level. Weight in a distant band can pull a mark far out, and the centre too.", "The U lowers the filled states of the shell that it acts on and raises the empty ones, so these figures depend on its size.", "The shares of the highest filled and the lowest empty state are means over any states that are degenerate with them. Those within 0.3 eV can differ, since a flatter band nearby can outweigh that state.", "The rest of the states lies in shells that aren't named, such as most elements' outer s, or in no orbital, as between the atoms. Most metals' empty p shells aren't projected on, so their neighbours' counts and shares take in part of that weight.", "The d shell of Ce is wide enough to take in part of the neighbours' states, so its weight in the filled states can be too high.", "These states are calculated without spin–orbit coupling, which would split Ce 4f.", "The remaining notes are on the crystal's structure and ground state.", "In our tests on UO₂, CeO₂ and CeF₃, the gap in r²SCAN+U was about 1 to 3 eV too narrow (against the measured gaps in Chen and Kaltsoyannis, J. Phys. Chem. C 126, 11426, 2022; Lukens et al., Chemical Science, 2023; and Itoh et al., Journal of Luminescence, 2009).", "r²SCAN+U can choose the wrong magnetic order, or give one to a crystal that really has none."], "caution": "The crystal's structure or ground state is in some doubt; see the notes after the results.", "values": {"filled_shells": {"Ce 5d": {"electrons_per_atom": 1.1, "centre_eV": -4.65, "lower_mark_eV": -6.5, "upper_mark_eV": -2.9}, "Ce 4f": {"electrons_per_atom": 1.2, "centre_eV": -0.27, "lower_mark_eV": -3.2, "upper_mark_eV": 0.0}, "Mo 4d": {"electrons_per_atom": 3.3, "centre_eV": -6.13, "lower_mark_eV": -7.0, "upper_mark_eV": -4.6}, "O 2p": {"electrons_per_atom": 4.7, "centre_eV": -4.39, "lower_mark_eV": -6.5, "upper_mark_eV": -2.7}, "Cl 3p": {"electrons_per_atom": 5.5, "centre_eV": -3.05, "lower_mark_eV": -4.3, "upper_mark_eV": -2.2}}, "shares_within_0.3_eV_of_the_valence_band_top_percent": {"Ce 4f": 97, "O 2p": 1, "Mo 4d": 1, "Cl 3p": 1}, "shares_within_0.3_eV_of_the_conduction_band_bottom_percent": {"Mo 4d": 56, "O 2p": 27, "Ce 4f": 10, "Ce 5d": 4, "the rest": 3}, "shares_of_the_highest_filled_state_percent": {"Ce 4f": 97, "Cl 3p": 1, "O 2p": 1}, "shares_of_the_lowest_empty_state_percent": {"Mo 4d": 61, "O 2p": 26, "Ce 5d": 6, "Ce 4f": 5, "the rest": 2}, "other_spins_edge_below_the_valence_band_top_eV": 1.82, "other_spins_edge_above_the_conduction_band_bottom_eV": 0.0, "top_and_bottom_have_opposite_spins": true}, "structure": {"cell": {"a": 9.585, "b": 5.846, "c": 7.906, "beta": 90.02}, "sites": [["Ce", "2a", 0, 0.053, 0], ["Ce", "2a", 0.419, 0.4463, 0.2489], ["Mo", "2a", 0.5666, 0.0019, 0.0325], ["Mo", "2a", 0.8526, 0.494, 0.7816], ["O", "2a", 0.4745, 0.2686, 0.5256], ["O", "2a", 0.4811, 0.2619, 0.9672], ["O", "2a", 0.5534, 0.0662, 0.2518], ["O", "2a", 0.6733, 0.5079, 0.2438], ["O", "2a", 0.7459, 0.016, 0.4973], ["O", "2a", 0.8649, 0.4318, 0.0013], ["O", "2a", 0.9391, 0.2311, 0.2757], ["O", "2a", 0.9441, 0.2388, 0.7177], ["Cl", "2a", 0.1876, 0.4852, 0.9961], ["Cl", "2a", 0.2316, 0.0113, 0.2487]], "relaxed_in": "r²SCAN+U (U = 1 eV on Ce and 2.7 eV on Mo)", "starting_structure": "a measured one from the Crystallography Open Database"}, "ground_state": {"method": "r²SCAN+U", "program": "dft", "energy_above_hull_meV_per_atom": 0, "magnetic_order": "ferromagnetic", "kind_of_order_is_decided_in_this_method": false}, "notes_on_the_results": {"notes": ["The remaining notes are on the crystal's structure and ground state.", "The magnetic order is undecided, since the lowest states are too close to rank with confidence.", "The electrons with a U may settle in several states, and this is the lowest that a search found in this cell."]}, "run_times": {"this_property": ["r²SCAN+U single point with density of states (28 atoms, 60 k-points, 420-point k-mesh for the density of states, spin-polarised): 4.0 min on 16 vCPUs (AMD EPYC)."]}}